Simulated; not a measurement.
{"formula": "Tm5(BO3)2F9", "space_group": "C2/c", "property": "effective masses", "method": {"name": "r²SCAN without spin–orbit coupling or phonons, as the bare bands' conductivity masses, averaged over each edge's carriers at 300 K", "program": "Our DFT code and BoltzTraP2 26.3.1"}, "notes": ["A carrier's mass is the harmonic mean over directions.", "The distance to the next band is the least at one k-point, among the states within 0.1 eV of the edge.", "Real 4f levels, which are left out, can lie within the gap, and then take the place of a band edge.", "Values are capped at 50 mₑ. A heavier mass is only rough, and the interpolation's noise can make it far too light.", "The remaining notes are on the crystal's structure and ground state.", "Tm is calculated as trivalent, with its 4f electrons held in the core, so their moment and levels are left out. Its PAW file is pslibrary's, regenerated with an added f projector that was set by agreement with VASP.", "Tm's empty 4f level may really lie below the conduction band, and narrow the gap.", "The gap in r²SCAN is usually too narrow, unless a real 4f level lies inside it."], "caution": "Some of these results are doubtful; see the notes after them.", "values": {"electron_mass_mₑ": 0.95, "electron_masses_by_direction_mₑ": {"along a": 0.83, "along b": 0.94, "normal to the ab plane": 1.1}, "electron_density_of_states_mass_mₑ": 0.9, "effective_density_of_conduction_states_at_300_K_per_cm3": 2.1e+19, "conduction_bottom_at": "Γ", "distance_to_the_next_conduction_band_eV": 0.43, "hole_mass_mₑ": 6.6, "hole_masses_by_direction_mₑ": {"along c": 2.5, "along b": 25, "normal to the bc plane": "over 50"}, "hole_density_of_states_mass_mₑ": 12, "effective_density_of_valence_states_at_300_K_per_cm3": 1e+21, "valence_top_at": "Γ", "distance_to_the_next_valence_band_eV": 0.0}, "structure": {"cell": {"a": 20.098, "b": 5.952, "c": 8.125, "beta": 100.21}, "sites": [["Tm", "4e", 0, 0.1118, 0.25], ["Tm", "8f", 0.1097, 0.3891, 0.9072], ["Tm", "8f", 0.1939, 0.122, 0.3199], ["B", "8f", 0.1113, 0.0965, 0.5633], ["O", "8f", 0.0906, 0.2412, 0.4343], ["O", "8f", 0.0925, 0.1037, 0.718], ["O", "8f", 0.1596, 0.0609, 0.0397], ["F", "4e", 0, 0.4875, 0.25], ["F", "8f", 0.0316, 0.1839, 0.9882], ["F", "8f", 0.1322, 0.4281, 0.1861], ["F", "8f", 0.2107, 0.425, 0.4815], ["F", "8f", 0.2258, 0.2193, 0.7862]], "relaxed_in": "r²SCAN", "starting_structure": "a calculated one from the Materials Project"}, "ground_state": {"method": "r²SCAN", "program": "our DFT code", "energy_above_hull_meV_per_atom": 17, "magnetic_order_without_4f_moments": "none"}, "notes_on_the_results": {"notes": ["Holes, whose edge lies at Γ: 2.45 mₑ along c, 24.7 along b and 170 normal to the bc plane, with a harmonic mean of 6.61. Their density-of-states mass, with all bands and valleys, is 11.7 mₑ. At the edge's own wavevector, the next band lies 0.01 eV lower. Among the states within 0.1 eV of the edge, that vertical distance falls to zero."], "on_the_method": {"known_error": "We have no test on bands as narrow as its holes', whose masses depend strongly on the functional, and whose real carriers often hop as small polarons."}}, "run_times": {"this_property": ["Our DFT code, r²SCAN single point with band energies, 6 runs (44 atoms, 25 k-points): from 11 s (bands at 1 k-point) to 2.0 min (bands at 320 k-points) on 16 vCPUs (AMD EPYC), summing to 6.4 min.", "BoltzTraP2, band interpolation and Boltzmann transport (44 atoms, 6 bands, 552 irreducible k-points): 7 s on 4 vCPUs (AMD EPYC).", "Together these used 1.7 vCPU-hours."]}}